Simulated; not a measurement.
{"formula": "V6WMn2", "space_group": "C2/m", "property": "plasma frequency and Fermi velocity", "method": {"name": "r²SCAN", "program": "The DFT code and BoltzTraP2 26.3.1", "known_error": "In our tests on 28 metals, its plasma frequencies missed the measured ones by 13% in the median and were mostly too high, most of all in the magnets Fe and FeSn, at 1.7 and 2.6 times the measured."}, "notes": ["BoltzTraP2 interpolated the bands from 3961 irreducible k-points. The sums over the Fermi surface are at 300 K, without spin–orbit coupling. The plasma frequency is Drude's, unscreened. All electrons are taken to have one mean free path λ, which isn't calculated. Correlations that make electrons heavier are left out."], "values": {"plasma_frequency_eV": 4.94, "rms_fermi_velocity_1e5_m_per_s": 4.01, "resistivity_times_mean_free_path_1e-16_ohm_m2": 8.9, "lowest_plasma_frequency_eV": 4.34, "highest_plasma_frequency_eV": 5.77, "resistivity_times_mean_free_path_along_best_axis_1e-16_ohm_m2": 6.51, "resistivity_times_mean_free_path_along_worst_axis_1e-16_ohm_m2": 11.5}, "structure": {"cell": {"a": 9.366, "b": 2.932, "c": 8.872, "beta": 108.86}, "sites": [["V", "4i", 0.0061, 0, 0.3325], ["V", "4i", 0.3291, 0, 0.1158], ["V", "4i", 0.3311, 0, 0.4398], ["W", "2a", 0, 0, 0], ["Mn", "4i", 0.3311, 0, 0.7746]], "relaxed_in": "r²SCAN", "starting_structure": "a calculated one from the Alexandria database"}, "ground_state": {"method": "r²SCAN", "program": "dft", "energy_above_hull_meV_per_atom": 63, "magnetic_order": "none"}, "notes_on_the_results": {"notes": ["The plasma frequency is 5.77 eV along b, 4.61 at 13° from [101] and 4.34 at 17° from [10−1], with a root mean square of 4.94. On their own k-mesh, these sums have 0.74 states per eV and atom at the Fermi level.", "The resistivity times λ is 6.51 × 10⁻¹⁶ Ω m² along b, 10.4 at 15° from the normal to the bc plane and 11.5 at 15° from c, with a harmonic mean of 8.90."]}, "run_times": {"this_property": ["r²SCAN single point with band energies, 9 runs (9 atoms, 432 k-points): from 12 s (bands at 205 k-points) to 22 s (bands at 1,385 k-points) on 16 vCPUs (AMD EPYC), summing to 2.4 min.", "BoltzTraP2, band interpolation and Boltzmann transport, 3 runs (9 atoms, 10 bands): from 6 s (205 irreducible k-points) to 11 s (1,385 irreducible k-points) on 4 vCPUs (Intel Xeon), summing to 24 s.", "BoltzTraP2, band interpolation and Boltzmann transport (9 atoms, 10 bands, 3,961 irreducible k-points): 75 s on 32 vCPUs (AMD EPYC).", "Together these used 81 vCPU-minutes."]}}